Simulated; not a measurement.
{"formula": "Pd7Se2", "space_group": "P2_1/c", "property": "surface energy and work function", "of": {"face": "(1 0 0)", "terminations": ["Pd, with Pd at 0.34 Å beneath it as cut", "Pd, with Se at 0.12 Å beneath it as cut"]}, "method": {"name": "r²SCAN on a slab", "program": "dft", "known_error": "In our r²SCAN tests, work functions were 0.2 eV too low on average and up to 0.7 (37 faces of 16 crystals), and five elements' mean surface energies within 21% of measurement; compounds' are untested."}, "notes": ["The surface stress is rough: in our test on one face of a metal, it went from 0.8 to 1.9 N/m with the mesh and the thickness.", "The cut breaks 31.4 Pd–Pd (2.85 to 3.09 Å) and 19.6 Pd–Se (2.48 to 2.89 Å) bonds per nm², for the two new faces together.", "The slab's two sides differ, so its energy and stress are their means, and any pair of numbers is in the order of the terminations.", "The slab is bare and stoichiometric. A learned potential (PET-OMat) chose its cut and starting positions, from which r²SCAN relaxed it, with its middle held. A reconstruction may have been missed, and no other thickness was tried."], "structure": {"cell": {"a": 5.596, "b": 5.372, "c": 9.485, "beta": 93.62}, "sites": [["Pd", "2a", 0, 0, 0], ["Pd", "4e", 0.0708, 0.1547, 0.2926], ["Pd", "4e", 0.2955, 0.0816, 0.5738], ["Pd", "4e", 0.4696, 0.5985, 0.6498], ["Se", "4e", 0.2733, 0.7281, 0.8787]], "relaxed_in": "r²SCAN", "starting_structure": "a measured one from the Crystallography Open Database", "slab": {"atoms": 36, "thickness_A": 11.2, "surface_cell": {"a": 5.37, "b": 9.48, "gamma": 90.0}}}, "values": {"mean_surface_energy_J_per_m2": 1.02, "work_function_eV": [4.86, 4.93], "mean_tensile_surface_stress_averaged_over_directions_N_per_m": 1.3, "outer_atoms_move_out_from_slab_middle_A": [{"Pd": -0.35}, {"Pd": -0.36}]}, "ground_state": {"method": "r²SCAN", "program": "dft", "energy_above_hull_meV_per_atom": 17, "magnetic_order": "none"}, "notes_on_the_results": {"notes": ["Another cut of this face gives 1.05 J/m², as the mean of its two sides.", "Another cut of this face gives 1.09 J/m²."]}, "run_times": {"this_property": ["The learned potential PET-OMat, first guess at the structure, which DFT may not use (18 atoms): 9 s on 4 vCPUs (Intel Xeon).", "The learned potential PET-OMat, screening and relaxations of candidate slabs, 3 runs (at most 112 atoms): from 76 s (1 face) to 6.3 min (15 faces) on 16 vCPUs (AMD EPYC), summing to 9.2 min.", "r²SCAN relaxation in a fixed cell, 6 runs (cell with vacuum): from 61 s (36 atoms, 28 k-points, 6 steps) to 7.2 min (72 atoms, 28 k-points, 7 steps) on 16 vCPUs, summing to 18 min.", "r²SCAN single point, 8 runs: from 55 s (18 atoms, 792 k-points) to 5.7 min (72 atoms, 60 k-points, cell with vacuum) on 16 vCPUs, summing to 20 min.", "r²SCAN single point, 2 runs (18 atoms): 4 s (770 k-points) and 5 s (990 k-points) on one H100 GPU.", "Together these used 13 vCPU-hours and 9 s of an H100.", "These runs were for 6 cuts of its faces together."]}}